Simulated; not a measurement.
{"material": "amorphous Sb₃₂As₂₈S₄₀", "nominal_atomic_percent": {"As": 28.0, "S": 40.0, "Sb": 32.0}, "how_its_cells_were_made": "A learned potential (a NEP) cooled 6 melts of about 100 atoms (starting temperature 1200 K) at 0.7 K/ps, under 0.3 GPa, and another, PET-MAD, annealed them. VASP, in r²SCAN+rVV10 without spin, then relaxed each glass's atoms and volume at 0 K. The melts were cooled under a load, which was chosen to bring six trial glasses near their measured densities. So fast a quench leaves more disorder than a real glass has, and the composition may really crystallise or unmix.", "cell": "Number 6 of 6. One cell's values scatter about the glass's.", "atoms_in_the_cell": {"As": 28, "S": 40, "Sb": 32}, "structure": {"method": "A learned potential's quench, last relaxed in r²SCAN+rVV10 by our DFT code.", "cubic_cell_side_angstrom": 14.02, "positions_angstrom": {"As": [[4.85, 12.33, 1.4], [6.25, 2.29, 11.81], [0.64, 8.68, 13.04], [12.75, 7.71, 1.65], [7.18, 3.39, 13.82], [12.34, 1.64, 2.95], [0.64, 1.47, 2.08], [2.63, 13.72, 8.98], [12.22, 9.7, 4.73], [3.04, 11.2, 6.6], [8.23, 2.71, 10.44], [4.84, 12.53, 5.53], [6.83, 0.05, 12.63], [3.72, 5.91, 2.15], [12.24, 7.92, 13.26], [3.58, 1.6, 2.72], [0.48, 10.62, 4.53], [0.34, 10.97, 2.02], [2.46, 10.19, 10.1], [4.89, 0.39, 0.14], [7.87, 7.48, 9.91], [1.04, 8.66, 1.47], [6.62, 6.39, 8.01], [5.72, 12.75, 10.76], [3.63, 13.97, 11.19], [2.24, 12.04, 11.84], [7.73, 5.42, 12.56], [8.53, 4.52, 2.62]], "S": [[4.36, 4.54, 0.41], [7.22, 9.63, 9.71], [7.96, 3.43, 6.64], [6.3, 0.1, 8.99], [8.89, 8.98, 13.07], [4.62, 2.23, 6.41], [4.81, 4.91, 3.89], [9.68, 1.6, 4.6], [10.81, 5.27, 9.54], [1.59, 0.54, 6.0], [1.52, 6.55, 13.05], [13.51, 5.51, 6.94], [9.19, 2.33, 0.07], [8.83, 12.21, 0.04], [0.84, 1.62, 11.98], [11.36, 0.87, 11.6], [11.58, 8.8, 10.41], [12.9, 4.26, 0.3], [0.78, 7.41, 9.9], [1.65, 5.01, 2.6], [9.99, 10.5, 7.74], [4.25, 9.38, 3.37], [12.43, 13.5, 3.59], [0.58, 10.83, 9.04], [6.96, 13.73, 3.33], [9.13, 11.87, 4.65], [10.75, 4.51, 2.86], [1.15, 8.48, 4.88], [10.05, 5.94, 6.11], [5.55, 10.12, 12.74], [4.11, 10.61, 8.53], [6.79, 9.24, 6.01], [6.77, 7.37, 1.72], [3.0, 5.71, 7.62], [13.08, 2.81, 4.81], [9.72, 7.99, 3.54], [12.09, 11.51, 12.75], [9.87, 0.48, 7.78], [13.45, 2.04, 8.54], [4.33, 5.05, 10.91]], "Sb": [[13.29, 8.76, 8.57], [9.72, 11.09, 12.04], [0.92, 5.15, 8.88], [11.18, 11.82, 5.97], [9.49, 13.73, 3.05], [6.42, 3.73, 8.49], [7.67, 6.67, 4.01], [3.06, 3.3, 4.72], [11.76, 10.19, 2.13], [7.31, 10.23, 0.52], [8.64, 0.12, 9.85], [6.21, 10.71, 4.07], [11.55, 6.45, 4.14], [3.18, 13.07, 3.42], [0.15, 0.15, 10.1], [5.17, 6.3, 12.88], [10.26, 7.56, 8.64], [4.32, 6.95, 9.3], [10.39, 3.1, 12.12], [3.42, 10.68, 13.86], [11.35, 4.23, 7.35], [13.34, 5.64, 12.3], [11.72, 13.71, 13.76], [2.53, 2.04, 7.75], [13.18, 0.83, 6.3], [0.64, 13.97, 13.85], [7.99, 0.98, 6.23], [1.22, 3.59, 0.59], [3.5, 8.72, 5.6], [7.56, 10.93, 7.62], [8.88, 6.41, 0.76], [6.18, 1.72, 2.18]]}}, "density": {"method": "The volume that VASP's r²SCAN+rVV10 gave after the learned potential's quench.", "known_error": "It was about 4% under the measured density in 32 chalcogenide glasses and films.", "g_per_cm3": 4.38}, "thermal_conductivity": {"method": "Calculated by the harmonic theory of Allen and Feldman, in r²SCAN+rVV10 without spin, by our plane-wave PAW DFT code. That relaxed the cell's atoms again at its volume, to 0.003 eV/Å, and found its force constants by perturbation theory, at 300 eV and Γ. They were interpolated to 4×4×4 wavevectors, with the long-ranged forces of the Born charges. A mode's diffusivity sums its couplings to the others by the heat flux, and we gave that sum's delta function a Gaussian's standard deviation of 0.46 meV, which is four spacings of the lower half of the modes. The modes have Bose–Einstein statistics, and the structure is frozen at every temperature. Anharmonicity, the long free paths of sound waves, any electrons' heat and a film's interfaces are left out.", "known_error": "It usually reads low, and it failed its check on changes. For about 35 chalcogenide glasses and films at room temperature, it gave a median of about 0.75 of the measured value, and 0.6 to 1.15 for eight in ten. Most bulk selenides read about 0.7, as did Ge₂Sb₂Te₅, the best-measured film, while one laboratory's films and two Te-rich glasses mostly read high. It followed the changes among bulk Ge–Ga–Se glasses, but among like tellurides it did worse than assuming none. Other temperatures are unchecked, and many such glasses soften or crystallise below 600 K.", "at_300_k_w_per_m_k": 0.18, "along_x_y_and_z_at_300_k_w_per_m_k": [0.189, 0.148, 0.202], "by_temperature_w_per_m_k": {"100 K": 0.155, "150 K": 0.168, "200 K": 0.174, "250 K": 0.178, "300 K": 0.18, "400 K": 0.182, "500 K": 0.183, "600 K": 0.183}}, "dielectric_response": {"method": "Perturbation theory in r²SCAN+rVV10 by our DFT code, on one shifted k-point, with the ions' part from the harmonic modes at Γ. One soft mode can dominate that part in a cell.", "known_error": "These weren't checked against measurements, and defect levels in a quenched cell's gap can inflate them. In 99 chalcogenide cells the electronic constant was a median 6% above that of a method in VASP, and the static one 9%. In this cell, the program warned that the k-points may be too few for this response.", "electronic_dielectric_constant": 10.2, "static_dielectric_constant": 18.2, "mean_born_charges_e": {"As": 0.09, "S": -2.08, "Sb": 2.52}}, "run_times": ["r²SCAN+rVV10 relaxation, perturbation theory with a field and Allen–Feldman sums in our DFT code (100 atoms): 729 s on 16 vCPUs (AMD EPYC)."]}